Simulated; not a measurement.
{"formula": "Hf2TiSe4", "space_group": "C2/m", "property": "relaxed structure and formation energy", "method": {"name": "r²SCAN", "program": "dft", "known_error": "On compounds other than oxides and halides in our tests, it missed measured formation enthalpies by 0.06 eV per atom and volumes by 1.6% on average. Its competing phases and elements may have used any of our builds. Put on one zero, their energies agreed within 0.13 meV per atom in nine of ten, but about one magnetic run in fifty ended in another state."}, "notes": ["A learned potential took the relaxation's first steps, and DFT finished it. No distortion of lower symmetry was looked for, except any that an order of spins or orbitals brings, so the crystal may be unstable against one.", "The values with spin–orbit coupling rest on a further run, with no atom moved and the spins started along c. All the others leave it out.", "The hull is built from a list of measured and predicted phases of these elements, in the same method. Most of those were relaxed by a learned potential and then loosely by DFT, which in a few left the potential's cell as it was.", "In our tests the cohesive energies of 22 transition metals missed by 0.4 eV per atom on average, and a compound carries its elements' errors in proportion.", "The states at the Fermi level are averaged over about 0.1 eV.", "A label such as Se1 counts that element's sites, in the structure's order.", "The formation energy is relative to hcp Hf, ω-Ti (lower in r²SCAN than its usual form) and trigonal Se.", "Our list of phases has no other structure of this formula, so none was compared.", "Without a U, r²SCAN can turn an insulating sulfide or selenide with moments into a metal, as r²SCAN did GaV₄S₈ in our tests, though most such metals had no gap in HSE06 either.", "r²SCAN can give a metal moments that are too large, or that the real one lacks, and can choose the wrong order."], "structure": {"cell": {"a": 14.295, "b": 3.639, "c": 6.483, "beta": 116.48}, "sites": [["Hf", "4i", 0.2534, 0, 0.2751], ["Ti", "2a", 0, 0, 0], ["Se", "4i", 0.1152, 0, 0.4469], ["Se", "4i", 0.3727, 0, 0.0392]], "relaxed_in": "r²SCAN", "before_relaxation": {"source": "a calculated one from the Alexandria database", "space_group": "C2/m", "cell": {"a": 14.302, "b": 3.614, "c": 6.492, "beta": 116.68}, "sites": [["Hf", "4i", 0.2523, 0, 0.2767], ["Ti", "2a", 0, 0, 0], ["Se", "4i", 0.1125, 0, 0.4447], ["Se", "4i", 0.3749, 0, 0.0449]]}}, "values": {"formation_energy_eV_per_atom": -1.389, "energy_above_hull_meV_per_atom": 24, "cohesive_energy_eV_per_atom": 5.32, "band_gap_eV": 0.0, "states_at_fermi_level_per_eV_per_atom": 0.38, "unenhanced_sommerfeld_coefficient_mJ_per_K2_per_mol_of_atoms": 0.89, "density_g_per_cm3": 7.93, "volume_Å3_per_atom": 21.56, "magnetic_order": "antiferromagnetic", "kind_of_order_is_decided_in_this_method": true, "net_moment_μB_per_formula_unit": 0.0, "formation_energy_with_spin_orbit_eV_per_atom": -1.385, "band_gap_with_spin_orbit_eV": 0.0, "states_at_fermi_level_with_spin_orbit_per_eV_per_atom": 0.38, "dimensions_of_bonding": 3, "is_polar": false, "nearest_neighbours_Å": {"Ti–Se": 2.62, "Hf–Se": 2.66}, "neighbours": {"Hf": "6 Se at 2.66 to 2.75 Å, 1 Ti at 3.25 Å and 2 Hf at 3.47 Å [HfSe₆ octahedron, angles 84 to 99°]", "Ti": "6 Se (2 at 2.62 and 4 at 2.66 Å) and 2 Hf at 3.25 Å [TiSe₆ octahedron, angles 86 to 94°]", "Se1": "1 Ti at 2.62 Å and 3 Hf (2 at 2.66 and 1 at 2.67 Å)", "Se2": "2 Ti at 2.66 Å and 3 Hf (2 at 2.73 and 1 at 2.75 Å)"}, "shortest_distances_of_other_pairs_Å": {"Ti–Ti": 3.64}, "lowest_mixture_of_other_formulas": [{"formula": "HfSe2", "space_group": "P-3m1", "share_of_atoms": 0.429, "formation_energy_eV_per_atom": -1.554, "structure_is_from": "the Materials Project"}, {"formula": "HfSe", "space_group": "P-6m2", "share_of_atoms": 0.286, "formation_energy_eV_per_atom": -1.331, "structure_is_by_analogy": true}, {"formula": "TiSe", "space_group": "P-6m2", "share_of_atoms": 0.286, "formation_energy_eV_per_atom": -1.281, "structure_is_by_analogy": true}], "energy_above_that_mixture_meV_per_atom": 24}, "notes_on_the_results": {"notes": ["Through its 6 Se, Hf shares a face with 1 Ti, edges with 6 Hf, and corners with 6 Ti. Through its 6 Se, Ti shares faces with 2 Hf, edges with 2 Ti, and corners with 12 Hf."]}, "run_times": {"relaxation_and_ground_state": ["The learned potential PET-MAD, first guess at the structure, which DFT may not use (7 atoms): 11 s on 4 vCPUs (AMD EPYC).", "r²SCAN single point, 2 runs (7 atoms): 10 s (60 k-points, spin-polarised) and 16 s (288 k-points, light settings) on 4 vCPUs (AMD EPYC).", "r²SCAN single point, 15 runs (spin-polarised): from 6 s (7 atoms, 288 k-points, light settings) to 61 s (14 atoms, 384 k-points) on 16 vCPUs, summing to 6.6 min.", "r²SCAN relaxation, 4 runs (spin-polarised): from 21 s (7 atoms, 240 k-points, 6 steps) to 43 s (14 atoms, 5×5×5 k-mesh, 6 steps) on 16 vCPUs (AMD EPYC), summing to 2.1 min.", "r²SCAN single point with band energies (14 atoms, 384 k-points, bands at 232 k-points, spin-polarised): 94 s on 16 vCPUs (AMD EPYC).", "r²SCAN single point with density of states (14 atoms, 80 k-points, 640-point k-mesh for the density of states, spin-polarised): 37 s on 16 vCPUs (AMD EPYC).", "r²SCAN+SOC single point with density of states (14 atoms, 80 k-points, 640-point k-mesh for the density of states): 2.4 min on 16 vCPUs (AMD EPYC).", "Together these used 3.6 vCPU-hours."]}}